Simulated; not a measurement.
{"formula": "Pd2Pt5Al", "space_group": "Pbam", "property": "relaxed structure and formation energy", "method": {"name": "r²SCAN", "program": "dft", "known_error": "On alloys and other crystals with few anions or none in our tests, it missed measured formation enthalpies by 0.05 eV per atom and volumes by 1.5% on average. Its competing phases and elements may have used any of our builds. Put on one zero, their energies agreed within 0.13 meV per atom in nine of ten, but about one magnetic run in fifty ended in another state."}, "notes": ["A learned potential took the relaxation's first steps, and DFT finished it. No distortion of lower symmetry was looked for, except any that an order of spins or orbitals brings, so the crystal may be unstable against one.", "The values with spin–orbit coupling rest on a further run, with no atom moved. All the others leave it out.", "The hull is built from a list of measured and predicted phases of these elements, in the same method. Most of those were relaxed by a learned potential and then loosely by DFT, which in a few left the potential's cell as it was.", "In our tests the cohesive energies of 22 transition metals missed by 0.4 eV per atom on average, and a compound carries its elements' errors in proportion.", "The states at the Fermi level are averaged over about 0.1 eV.", "A label such as Pt1 counts that element's sites, in the structure's order.", "The formation energy is relative to fcc Pd (ferromagnetic in r²SCAN, unlike the real metal; the moments lower that metal by about 10 meV per Pd atom), fcc Pt and fcc Al."], "values": {"formation_energy_eV_per_atom": -0.368, "energy_above_hull_meV_per_atom": 27, "cohesive_energy_eV_per_atom": 5.39, "band_gap_eV": 0.0, "states_at_fermi_level_per_eV_per_atom": 1.14, "unenhanced_sommerfeld_coefficient_mJ_per_K2_per_mol_of_atoms": 2.68, "density_g_per_cm3": 16.91, "volume_Å3_per_atom": 14.92, "magnetic_order": "none", "formation_energy_with_spin_orbit_eV_per_atom": -0.358, "band_gap_with_spin_orbit_eV": 0.0, "states_at_fermi_level_with_spin_orbit_per_eV_per_atom": 1.01, "dimensions_of_bonding": 3, "is_polar": false, "nearest_neighbours_Å": {"Pt–Al": 2.69, "Pd–Pt": 2.71}, "neighbours": {"Pd": "10 Pt at 2.71 to 2.83 Å and 2 Al at 2.74 Å [cuboctahedron]", "Pt1": "2 Al at 2.74 Å, 6 Pt (4 at 2.76 and 2 at 2.85 Å) and 4 Pd at 2.76 Å [cuboctahedron]", "Pt2": "4 Pd at 2.71 to 2.83 Å, 6 Pt (2 at 2.73, 2 at 2.76 and 2 at 2.83 Å) and 2 Al at 2.75 Å [cuboctahedron]", "Pt3": "1 Al at 2.69 Å, 7 Pt at 2.73 to 2.85 Å and 4 Pd (2 at 2.74 and 2 at 2.83 Å) [cuboctahedron]", "Al": "8 Pt (2 at 2.69, 2 at 2.74 and 4 at 2.75 Å) and 4 Pd at 2.74 Å [cuboctahedron]"}, "shortest_distances_of_other_pairs_Å": {"Pd–Pd": 3.82, "Al–Al": 3.93}, "lowest_mixture_of_other_formulas": [{"formula": "Pd2Pt6Al", "space_group": "P4_2/mnm", "share_of_atoms": 0.643, "formation_energy_eV_per_atom": -0.351, "structure_is_by_analogy": true}, {"formula": "Pd3Pt4Al", "space_group": "I4/mmm", "share_of_atoms": 0.286, "formation_energy_eV_per_atom": -0.382, "structure_is_from": "Alexandria"}, {"formula": "Pt3Al", "space_group": "P4/mbm", "share_of_atoms": 0.071, "formation_energy_eV_per_atom": -0.736, "structure_is_from": "the Materials Project"}], "energy_above_that_mixture_meV_per_atom": 20}, "structure": {"cell": {"a": 5.485, "b": 11.078, "c": 3.927}, "sites": [["Pd", "4g", 0.246, 0.3781, 0], ["Pt", "2b", 0, 0, 0.5], ["Pt", "4g", 0.2501, 0.1229, 0], ["Pt", "4h", 0.0039, 0.7427, 0.5], ["Al", "2d", 0, 0.5, 0.5]], "relaxed_in": "r²SCAN", "before_relaxation": {"source": "a calculated one from the Alexandria database", "space_group": "Pbam", "cell": {"a": 5.555, "b": 11.17, "c": 3.94}, "sites": [["Pd", "4g", 0.2453, 0.3784, 0], ["Pt", "2b", 0, 0, 0.5], ["Pt", "4g", 0.2488, 0.1234, 0], ["Pt", "4h", 0.0039, 0.7419, 0.5], ["Al", "2d", 0, 0.5, 0.5]]}}, "notes_on_the_results": {"notes": ["The crystal lies 27 meV per atom above another structure of this formula, one built by analogy with a form of Pd₂Pt₅Zn, in space group I4/mmm. That structure has a formation energy of −0.395 eV per atom and 14.9 Å³ per atom, and is listed with 8 atoms in its primitive cell. On its own mesh of k-points, that structure's gap is zero in r²SCAN.", "The relaxed crystal is itself among the listed phases, one from Alexandria.", "No lower state came from starting with parallel or opposed spins. The first, coarse run had moments, which died in the relaxation."]}, "run_times": {"relaxation_and_ground_state": ["The learned potential PET-MAD, first guess at the structure, which DFT may not use (16 atoms): 13 s on 4 vCPUs (AMD EPYC).", "r²SCAN single point, 3 runs (16 atoms): from 21 s (140 k-points, light settings) to 43 s (32 k-points, spin-polarised) on 4 vCPUs (Intel Xeon), summing to 1.7 min.", "r²SCAN single point, 18 runs: from 7 s (16 atoms, 140 k-points, spin-polarised, light settings) to 55 s (32 atoms, 80 k-points, spin-polarised, light settings) on 16 vCPUs, summing to 5.9 min.", "r²SCAN relaxation, 2 runs (16 atoms, 180 k-points, spin-polarised, 5 steps): 48 to 55 s each on 16 vCPUs (Intel Xeon).", "r²SCAN single point with band energies (16 atoms, 180 k-points, bands at 179 k-points): 13 s on 16 vCPUs (AMD EPYC).", "r²SCAN single point with density of states (16 atoms, 108 k-points, 864-point k-mesh for the density of states): 23 s on 16 vCPUs (Intel Xeon).", "r²SCAN+SOC single point with density of states (16 atoms, 108 k-points, 864-point k-mesh for the density of states): 60 s on 16 vCPUs (Intel Xeon).", "Together these used 2.6 vCPU-hours."]}}